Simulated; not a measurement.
{"material": "bilayer TiBr₃", "family": "bilayers of layered halides, oxides and other crystals", "design": {"layer": "TiBr3"}, "method": "The DFT code. r²SCAN+rVV10 with PAW at 500 eV (700 eV for the lattice) and 0.1 eV of Gaussian smearing, on two layers in about 14 Å or more of vacuum. The lattice and atoms are relaxed, and again with the layers pressed up to 1.2 Å closer, and the lower minimum is kept. Then one layer is moved in steps of 0.1 to 0.25 Å, and the planes of atoms are nudged. Band gaps are found on a k-mesh, where any spin–orbit shift is r²SCAN's, and any shift to HSE06 is interpolated from a mesh that may be coarser.", "check_against_measurements": {"summary": "The gap was compared with those of 43 bulk crystals (Crystallography Open Database), 36 of them with halogens outermost. On the 40 that gave a value it was 0.02 Å too wide on average, and 0.11 Å off in a change between two of them, against 1.0 Å for predicting none. Only three had gaps under 2 Å, which came out about 0.16 Å too narrow, and without them the error is 0.09 Å against 0.46. All but one had at most 8 atoms in a layer's cell, as only half of the list does. The comparison leaves out hydroxides, which are unchecked, and five layers with pnictogens outermost that had been compared earlier, one of which was 1.1 Å wider than its bulk crystal. The stiffnesses were compared with 13 crystals' each, nearly all from a bulk crystal's elastic constants or vibrations, which needn't be a bilayer's. A change in the shear stiffness was off by a factor of 2.3, against 2.7 for predicting none, and one in the normal stiffness by a factor of 2.6, which is no better than predicting none. Without that same pnictogen the factors are 1.5 and 1.9. The work of separation is unchecked.", "properties": {"gap between the layers": {"bar": "met", "least_change_taken_as_resolved": "0.35 Å"}}, "failed": {"normal stiffness": "an error in a change of 0.96 in the logarithm, against a bar of 0.25 and 0.88 for predicting no change"}}, "no_result": "The stack has no clear minimum of energy near its relaxed structure.", "run_times": ["r²SCAN+rVV10 single points, 2 runs (8 atoms): 7 to 13 s each on 16 vCPUs (AMD EPYC).", "r²SCAN+rVV10 relaxation of the lattice in the DFT code, 2 runs (16 atoms): 94 to 519 s each on 16 vCPUs (AMD EPYC, Intel Xeon).", "r²SCAN+rVV10 relaxation, 3 runs (8 to 16 atoms): 17 to 73 s each on 16 vCPUs (AMD EPYC, Intel Xeon).", "r²SCAN+rVV10 single points, 42 runs (16 atoms): 15 to 399 s each on 16 vCPUs (AMD EPYC, Intel Xeon)."]}